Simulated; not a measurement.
{"material": "CuZn(110) on B-ended TiB₂(0001) (aluminium diboride structure)", "family": "metal films on borides", "design": {"metal": "CuZn(110)", "substrate": "TiB2(0001):B"}, "interface": "CuZn(110) on B-ended TiB₂(0001) (aluminium diboride structure)", "metal_structure": "caesium chloride", "model": "A clean film on a clean face, at 0 K. It is strained to a common cell with at least six of its atoms to a layer, and never to a smaller one or a multiple of that, even where the two lattices match, so it usually meets the face at many different sites. The work of adhesion is the work to part them, or twice the metal's surface energy if that is less. The contact angle follows from it by the Young–Dupré equation.", "method": "r²SCAN+rVV10 with PAW at 450 eV, in the DFT code. The learned potential PET-MAD searched for the face's reconstruction and the film's placing, and DFT relaxed the lowest that it found, with the ceramic's lower half held and the film's outer layers rigid. There is no dipole correction. Each material's crystal and surface energy, and an insulator's band edges, were calculated once beforehand, and aren't among this design's timed runs.", "check_against_measurements": {"summary": "The work of adhesion was compared with published wetting, mostly read at second hand (Samsonov 1973, Passerone 2006 and 2007, and others). Nearly all is of liquid drops, whose works were divided by 0.78, the median ratio of the liquids' measured tensions to the calculated surface energies. On 18 pairs, changes were 1.21 J/m² off, against 1.36 for predicting none. All 18 were calculated to wet fully, though 13 were measured at over 90°, perhaps on oxidised faces. Each value is then twice the metal's surface energy, whatever the substrate. With one disputed pair, Cu on TiB₂, the method is no better than predicting no change. The height is unchecked. Those pairs are all on TiB₂, ZrB₂ and HfB₂, so the other borides are unchecked, as are films of Sb, Bi and compounds.", "properties": {"work of adhesion": {"bar": "missed, with an error in a change of 1.21 J/m² where at most 0.45 was allowed, and 55% of signs right where 80% were needed", "least_change_taken_as_resolved": "1.3 J/m²"}}}, "known_limit": "The work to part is the strained film's, while the metal's surface energy is the unstrained one. The contact angle, the cap on the work of adhesion and any interface energy therefore mix the two, and may be biased where the strain changes the film's area by over 5%, as it does in this cell. The size of that bias wasn't calculated.", "warnings": ["The film is perfectly ordered, and none of its elements is let gather at a face. Its contact angle is only formal."], "work_of_adhesion_J_per_m2": 3.23, "work_to_part_J_per_m2": 3.76, "work_to_part_before_sides_relax_J_per_m2": 4.07, "work_to_part_by_PET_MAD_J_per_m2": 2.84, "given_back_as_sides_relax_J_per_m2": {"film": 0.23, "ceramic": 0.08}, "contact_angle_degrees": 0, "metal_surface_energy_J_per_m2": 1.61, "ceramic_surface_energy_mean_of_both_faces_J_per_m2": 4.68, "first_layer_above_highest_ceramic_atom_angstrom": 1.86, "first_layer_to_nearest_ceramic_atom": {"Cu–Ti": {"least_angstrom": 2.95, "mean_angstrom": 3.57, "film_atoms": 6, "film_atoms_near_the_least": 2, "near_means_within_angstrom": 0.35}, "Cu–B": {"least_angstrom": 2.1, "mean_angstrom": 2.18, "film_atoms": 6, "film_atoms_near_the_least": 6, "near_means_within_angstrom": 0.35}, "Zn–Ti": {"least_angstrom": 3.29, "mean_angstrom": 3.72, "film_atoms": 6, "film_atoms_near_the_least": 2, "near_means_within_angstrom": 0.35}, "Zn–B": {"least_angstrom": 2.2, "mean_angstrom": 2.24, "film_atoms": 6, "film_atoms_near_the_least": 6, "near_means_within_angstrom": 0.35}}, "in_the_top_angstrom_of_a_cell_of_the_bare_face": "2 B", "area_angstrom2": 79.1, "film_principal_strains": [0.0615, 0.04], "angle_as_laid_between_film_shortest_in_plane_bond_and_face_shortest_repeat_degrees": 19.1, "k_mesh": [5, 2, 1], "crystals": ["CuZn is indexed in Pm-3m, with a = 2.906 Å, as DFT relaxed it. It started from the Crystallography Open Database's entry 9008814, which PET-MAD relaxed first."], "structure_relaxed_by_PET_MAD": {"cell_angstrom": [[0.0, 5.235, 0.0], [-15.113, 0.0, 0.0], [0.0, 0.0, 26.923]], "elements": ["Ti", "Ti", "Ti", "Ti", "Ti", "Ti", "Ti", "Ti", "Ti", "Ti", "B", "B", "B", "B", "B", "B", "B", "B", "B", "B", "B", "B", "B", "B", "B", "B", "B", "B", "B", "B", "Ti", "Ti", "Ti", "Ti", "Ti", "Ti", "Ti", "Ti", "Ti", "Ti", "B", "B", "B", "B", "B", "B", "B", "B", "B", "B", "B", "B", "B", "B", "B", "B", "B", "B", "B", "B", "Ti", "Ti", "Ti", "Ti", "Ti", "Ti", "Ti", "Ti", "Ti", "Ti", "B", "B", "B", "B", "B", "B", "B", "B", "B", "B", "B", "B", "B", "B", "B", "B", "B", "B", "B", "B", "Zn", "Zn", "Zn", "Zn", "Zn", "Zn", "Cu", "Cu", "Cu", "Cu", "Cu", "Cu", "Zn", "Zn", "Zn", "Zn", "Zn", "Zn", "Cu", "Cu", "Cu", "Cu", "Cu", "Cu", "Zn", "Zn", "Zn", "Zn", "Zn", "Zn", "Cu", "Cu", "Cu", "Cu", "Cu", "Cu", "Zn", "Zn", "Zn", "Zn", "Zn", "Zn", "Cu", "Cu", "Cu", "Cu", "Cu", "Cu"], "positions_angstrom": [[-12.09, 0.0, 5.5], [-13.601, 2.618, 5.5], [-9.067, 0.0, 5.5], [-10.579, 2.618, 5.5], [-6.045, 0.0, 5.5], [-7.556, 2.618, 5.5], [-3.022, 0.0, 5.5], [-4.534, 2.618, 5.5], [-15.112, 0.0, 5.5], [-1.511, 2.618, 5.5], [-12.09, 1.745, 7.03], [-13.601, 4.363, 7.03], [-9.068, 1.745, 7.03], [-10.579, 4.363, 7.03], [-6.045, 1.745, 7.03], [-7.556, 4.363, 7.03], [-3.022, 1.745, 7.03], [-4.534, 4.363, 7.03], [0.0, 1.745, 7.03], [-1.511, 4.363, 7.03], [-10.579, 0.873, 7.03], [-12.09, 3.49, 7.03], [-7.556, 0.873, 7.03], [-9.068, 3.49, 7.03], [-4.534, 0.873, 7.03], [-6.045, 3.49, 7.03], [-1.511, 0.873, 7.03], [-3.022, 3.49, 7.03], [-13.601, 0.873, 7.03], [0.0, 3.49, 7.03], [-12.09, 0.0, 8.648], [-13.601, 2.618, 8.648], [-9.068, 0.0, 8.648], [-10.579, 2.618, 8.648], [-6.045, 0.0, 8.648], [-7.556, 2.618, 8.648], [-3.022, 0.0, 8.648], [-4.534, 2.618, 8.648], [0.0, 0.0, 8.648], [-1.511, 2.618, 8.648], [-12.088, 1.746, 10.26], [-13.599, 4.362, 10.261], [-9.068, 1.745, 10.258], [-10.579, 4.36, 10.262], [-6.042, 1.744, 10.262], [-7.555, 4.361, 10.257], [-3.023, 1.745, 10.259], [-4.532, 4.365, 10.263], [0.002, 1.746, 10.26], [-1.511, 4.364, 10.258], [-10.579, 0.874, 10.262], [-12.088, 3.488, 10.26], [-7.555, 0.871, 10.258], [-9.069, 3.49, 10.259], [-4.532, 0.872, 10.257], [-6.044, 3.492, 10.257], [-1.512, 0.874, 10.261], [-3.022, 3.493, 10.261], [-13.599, 0.874, 10.257], [0.002, 3.492, 10.258], [-12.086, -0.002, 11.872], [-13.609, 2.619, 11.893], [-9.074, 0.003, 11.867], [-10.567, 2.617, 11.911], [-6.053, 0.0, 11.895], [-7.546, 2.612, 11.866], [-3.015, 0.003, 11.901], [-4.532, 2.618, 11.871], [0.008, 0.004, 11.871], [-1.514, 2.621, 11.872], [-12.09, 1.734, 13.436], [-13.599, 4.38, 13.485], [-9.046, 1.73, 13.466], [-10.567, 4.363, 13.478], [-6.047, 1.776, 13.511], [-7.563, 4.354, 13.425], [-3.016, 1.76, 13.453], [-4.554, 4.354, 13.482], [-0.011, 1.741, 13.461], [-1.493, 4.357, 13.45], [-10.574, 0.848, 13.492], [-12.082, 3.499, 13.451], [-7.565, 0.867, 13.488], [-9.035, 3.49, 13.448], [-4.537, 0.887, 13.436], [-6.052, 3.492, 13.426], [-1.484, 0.884, 13.483], [-3.024, 3.479, 13.476], [-13.6, 0.865, 13.438], [-0.014, 3.496, 13.46], [-8.255, 4.09, 15.512], [-5.696, 5.732, 15.328], [-10.714, 7.728, 15.153], [-15.823, 4.041, 15.545], [-13.372, 5.408, 15.526], [-18.303, 7.776, 15.532], [-8.243, 6.679, 15.493], [-5.81, 3.115, 15.494], [-10.726, 5.096, 15.501], [-15.811, 6.652, 15.553], [-13.557, 2.666, 14.92], [-18.133, 5.225, 14.918], [-9.452, 5.751, 17.454], [-7.108, 7.66, 17.448], [-12.114, 4.044, 17.325], [-17.275, 5.734, 17.318], [-14.413, 7.7, 17.325], [-19.508, 4.178, 17.282], [-6.906, 5.035, 17.353], [-19.739, 6.819, 17.353], [-9.667, 3.119, 17.312], [-14.759, 5.148, 17.488], [-11.951, 6.678, 17.221], [-16.956, 3.045, 17.482], [-8.278, 4.086, 19.368], [-5.759, 5.831, 19.368], [-10.797, 7.576, 19.368], [-15.834, 4.086, 19.368], [-13.315, 5.831, 19.368], [-18.353, 7.576, 19.368], [-8.278, 6.703, 19.368], [-5.759, 3.213, 19.368], [-10.796, 4.958, 19.368], [-15.834, 6.703, 19.368], [-13.315, 3.213, 19.368], [-18.353, 4.958, 19.368], [-9.537, 5.831, 21.422], [-7.018, 7.576, 21.422], [-12.056, 4.086, 21.422], [-17.094, 5.831, 21.422], [-14.575, 7.576, 21.422], [-19.612, 4.086, 21.422], [-7.018, 4.958, 21.423], [-19.612, 6.703, 21.423], [-9.537, 3.213, 21.423], [-14.575, 4.958, 21.423], [-12.056, 6.703, 21.423], [-17.094, 3.213, 21.423]]}, "structure_relaxed_by_DFT": {"cell_angstrom": [[0.0, 5.235, 0.0], [-15.113, 0.0, 0.0], [0.0, 0.0, 26.923]], "elements": ["Ti", "Ti", "Ti", "Ti", "Ti", "Ti", "Ti", "Ti", "Ti", "Ti", "B", "B", "B", "B", "B", "B", "B", "B", "B", "B", "B", "B", "B", "B", "B", "B", "B", "B", "B", "B", "Ti", "Ti", "Ti", "Ti", "Ti", "Ti", "Ti", "Ti", "Ti", "Ti", "B", "B", "B", "B", "B", "B", "B", "B", "B", "B", "B", "B", "B", "B", "B", "B", "B", "B", "B", "B", "Ti", "Ti", "Ti", "Ti", "Ti", "Ti", "Ti", "Ti", "Ti", "Ti", "B", "B", "B", "B", "B", "B", "B", "B", "B", "B", "B", "B", "B", "B", "B", "B", "B", "B", "B", "B", "Zn", "Zn", "Zn", "Zn", "Zn", "Zn", "Cu", "Cu", "Cu", "Cu", "Cu", "Cu", "Zn", "Zn", "Zn", "Zn", "Zn", "Zn", "Cu", "Cu", "Cu", "Cu", "Cu", "Cu", "Zn", "Zn", "Zn", "Zn", "Zn", "Zn", "Cu", "Cu", "Cu", "Cu", "Cu", "Cu", "Zn", "Zn", "Zn", "Zn", "Zn", "Zn", "Cu", "Cu", "Cu", "Cu", "Cu", "Cu"], "positions_angstrom": [[-12.09, 0.0, 5.5], [-13.601, 2.618, 5.5], [-9.067, 0.0, 5.5], [-10.579, 2.618, 5.5], [-6.045, 0.0, 5.5], [-7.556, 2.618, 5.5], [-3.022, 0.0, 5.5], [-4.534, 2.618, 5.5], [-15.112, 0.0, 5.5], [-1.511, 2.618, 5.5], [-12.09, 1.745, 7.03], [-13.601, 4.363, 7.03], [-9.068, 1.745, 7.03], [-10.579, 4.363, 7.03], [-6.045, 1.745, 7.03], [-7.556, 4.363, 7.03], [-3.022, 1.745, 7.03], [-4.534, 4.363, 7.03], [0.0, 1.745, 7.03], [-1.511, 4.363, 7.03], [-10.579, 0.873, 7.03], [-12.09, 3.49, 7.03], [-7.556, 0.873, 7.03], [-9.068, 3.49, 7.03], [-4.534, 0.873, 7.03], [-6.045, 3.49, 7.03], [-1.511, 0.873, 7.03], [-3.022, 3.49, 7.03], [-13.601, 0.873, 7.03], [0.0, 3.49, 7.03], [-12.09, 0.0, 8.648], [-13.601, 2.618, 8.648], [-9.068, 0.0, 8.648], [-10.579, 2.618, 8.648], [-6.045, 0.0, 8.648], [-7.556, 2.618, 8.648], [-3.022, 0.0, 8.648], [-4.534, 2.618, 8.648], [0.0, 0.0, 8.648], [-1.511, 2.618, 8.648], [-12.092, 1.748, 10.255], [-13.602, 4.365, 10.251], [-9.07, 1.748, 10.251], [-10.582, 4.365, 10.25], [-6.045, 1.746, 10.252], [-7.557, 4.365, 10.251], [-3.026, 1.747, 10.254], [-4.534, 4.366, 10.258], [-0.0, 1.749, 10.255], [-1.514, 4.367, 10.255], [-10.581, 0.875, 10.251], [-12.092, 3.492, 10.256], [-7.558, 0.874, 10.252], [-9.07, 3.493, 10.253], [-4.534, 0.874, 10.255], [-6.045, 3.492, 10.252], [-1.515, 0.875, 10.256], [-3.024, 3.493, 10.253], [-13.602, 0.876, 10.252], [-0.001, 3.493, 10.254], [-12.086, 0.005, 11.855], [-13.61, 2.624, 11.873], [-9.08, 0.011, 11.848], [-10.572, 2.622, 11.873], [-6.057, 0.003, 11.871], [-7.551, 2.618, 11.846], [-3.02, 0.005, 11.885], [-4.539, 2.62, 11.857], [0.003, 0.009, 11.854], [-1.519, 2.624, 11.855], [-12.091, 1.748, 13.415], [-13.599, 4.391, 13.431], [-9.052, 1.746, 13.44], [-10.576, 4.367, 13.441], [-6.052, 1.776, 13.468], [-7.578, 4.367, 13.375], [-3.026, 1.764, 13.414], [-4.563, 4.361, 13.453], [-0.021, 1.747, 13.437], [-1.499, 4.362, 13.421], [-10.58, 0.861, 13.466], [-12.083, 3.503, 13.428], [-7.57, 0.883, 13.442], [-9.05, 3.501, 13.411], [-4.545, 0.886, 13.416], [-6.063, 3.505, 13.411], [-1.494, 0.893, 13.448], [-3.033, 3.481, 13.433], [-13.604, 0.874, 13.407], [-0.019, 3.513, 13.413], [-8.228, 4.041, 15.451], [-5.734, 5.736, 15.299], [-10.744, 7.698, 15.153], [-15.824, 4.002, 15.509], [-13.36, 5.409, 15.483], [-18.268, 7.776, 15.497], [-8.269, 6.634, 15.45], [-5.775, 3.099, 15.456], [-10.702, 5.066, 15.466], [-15.82, 6.613, 15.523], [-13.594, 2.679, 14.82], [-18.151, 5.222, 14.846], [-9.428, 5.713, 17.414], [-7.102, 7.632, 17.388], [-12.105, 3.985, 17.258], [-17.262, 5.653, 17.262], [-14.372, 7.643, 17.267], [-19.507, 4.144, 17.24], [-6.911, 5.0, 17.322], [-19.706, 6.801, 17.308], [-9.629, 3.094, 17.284], [-14.74, 5.105, 17.438], [-11.923, 6.595, 17.216], [-16.887, 2.939, 17.444], [-8.28, 4.08, 19.31], [-5.761, 5.824, 19.31], [-10.799, 7.57, 19.31], [-15.836, 4.08, 19.31], [-13.318, 5.824, 19.31], [-18.355, 7.57, 19.31], [-8.28, 6.697, 19.31], [-5.761, 3.207, 19.31], [-10.799, 4.952, 19.31], [-15.836, 6.697, 19.31], [-13.318, 3.207, 19.31], [-18.355, 4.952, 19.31], [-9.54, 5.824, 21.365], [-7.021, 7.57, 21.365], [-12.058, 4.079, 21.365], [-17.096, 5.824, 21.365], [-14.577, 7.57, 21.365], [-19.615, 4.079, 21.365], [-7.021, 4.952, 21.365], [-19.615, 6.697, 21.365], [-9.54, 3.207, 21.365], [-14.577, 4.952, 21.365], [-12.058, 6.697, 21.365], [-17.096, 3.207, 21.365]]}, "work_of_adhesion_is_capped": "The calculated work to part is larger than the metal's own work of cohesion, so the work of adhesion is the latter. The work to part is the interface's, and a margin of under about 0.1 J/m² doesn't settle which would break first.", "run_times": ["search of a film's placings with PET-MAD (138 atoms): 119 s on 16 vCPUs (AMD EPYC).", "r²SCAN+rVV10 relaxation of a slab, 5 runs (48 to 138 atoms): 36 to 415 s each on 16 vCPUs (AMD EPYC)."]}